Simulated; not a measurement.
{"compound": "Mg(C13H19N2)2", "formula": "C26H38MgN4", "g_per_mol": 430.9, "ligands_with_charges_guessed_from_their_bond_lengths": {"C13H19N2": "CC(C)N=c1cccccc1[N-]C(C)C, bound by 2 N"}, "crystal": "The start is a measured structure (at 220 K, Bailey et al., 2000, doi:10.1039/b001316l; COD 7009467). As it's used here, it's in P2_1/c and is made of molecules, with 4 C26H38MgN4 in a primitive cell.", "method": "Plane-wave PAW DFT in VASP 6.6.1, at 520 eV, without spin–orbit coupling. rev-vdW-DF2 relaxed the crystal, with its cell and in its starting symmetry unless a mode at Γ proved clearly unstable, and the free molecule. r²SCAN-D4, r²SCAN+rVV10 and, in all but the dearest crystals, PBE0-D4 are single points on those structures. The compound is taken to stay this crystal and to evaporate whole: melting, other crystal forms, the loss of a ligand and decomposition weren't calculated, so a value doesn't show that it can be sublimed. Each molecule is in a cube that keeps it over 9 Å from its images, with a dipole correction. The crystal's k-mesh is 2×2×1 for its energies, in a primitive cell of 9.5×14.1×18.1 Å, and repeats over at least 10.5 Å for its relaxation. PBE0's exact exchange is cut off at 7 Å in both phases. No larger or smaller molecule was tried in the vapour. Its vibrations weren't calculated, so it has no vapour pressure, and the crystal's stability is untested.", "known_errors": ["In a check against measurements, rev-vdW-DF2 met our marks for enthalpies and temperatures, but missed our mark for changes between like compounds. They're mostly halides, carbonyls, cyclopentadienyls and β-diketonates, with no amide or alkoxide. Some vibrations, single points and gases' shapes were redone after its first scores.", "On 69 measured crystals the enthalpy's mean error was 13% in rev-vdW-DF2, 13% in r²SCAN-D4, 19% in r²SCAN+rVV10 and 11% in PBE0-D4, with biases of +8%, +3%, +17% and +3%. Part of that is the measurements', as two of one compound differ by 13% on average, in the 39 that have several. In rev-vdW-DF2 the change between 92 like pairs was off by 14 kJ/mol (81% of its mean size), with the right sign in 40 of the 53 changes of 10 kJ/mol or more.", "On 29, the kelvins at which a measured pressure is reached were off by 8%, 12%, 8% and 12%, in that order of methods, and the pressures by a mean 1.0, 1.6, 1.0 and 1.7 powers of ten. For the 16 metal-organics, hypothetical packings included, log10 of the calculated pressure over the measured one averaged +1.2, +1.9, +0.1 and +2.4, and 9 M(acac)3's entropies of sublimation were 12 to 20% too high, which r²SCAN+rVV10's high enthalpies offset.", "Hypothetical packings were off by 24% in 25 enthalpies and 15% in 6 temperatures, in rev-vdW-DF2. The worst temperature, ZrBr4's, was off by -44%.", "A second DFT program, our DFT code, repeated 44 early crystals' static energies on the same structures. It differed by a mean 1.5% in r²SCAN+rVV10, but was always lower in rev-vdW-DF2: by 4 to 7% for compounds with carbon, and by up to 18% for halides.", "In small crystals, 680 eV (six tested) or finer grids (five) moved the static energies by 0.6% at most. Another 3 Å on the least vacuum and the mesh's least repeat (eleven) moved them by up to 0.3%, or 2% in SbI3. A larger cell for the vibrations moved six crystals' entropies by up to 1.6%, and their lowest optical modes by up to 7%, but in 39 whose first cell had forces of over 0.04 eV/Å it moved the entropy by up to 6%, and in 17 of those a low mode by 10 to 58%. ", "For a random 30 early molecules of over 35 atoms, a longer search of the gas's shapes, from another seed, gained at most 0.6 kJ/mol (0.3% of the static energy). "], "spin": {"net_unpaired_electrons": "0", "about": "No other spin of the crystal's own molecule was calculated."}, "sublimation": [{"change": "Mg(C13H19N2)2, crystal → Mg(C13H19N2)2, gas", "static_energy_kJ_per_mol": {"rev-vdW-DF2": 166.8, "r²SCAN-D4": 153.2, "r²SCAN+rVV10": 174.0, "PBE0-D4": 142.2, "range": "31.8 kJ/mol, 20% of their mean size"}, "enthalpy_at_298_K_kJ_per_mol_guessed_as_2RT_less": {"rev-vdW-DF2": 161.8, "r²SCAN-D4": 148.3, "r²SCAN+rVV10": 169.0, "PBE0-D4": 137.2, "range": "31.8 kJ/mol, 21% of their mean size"}}], "parts_of_the_first_static_energy_kJ_per_mol": {"parting_the_rigid_molecules_in_rev-vdW-DF2": 171.0, "their_relaxing_in_the_gas_in_rev-vdW-DF2": -4.2, "the_D4_term_of_r²SCAN-D4": 104.8, "the_D4_term_of_PBE0-D4": 165.6}, "in_rev-vdW-DF2": {"mean_bonds_Å": {"measured": {"Mg–N": 2.048}, "relaxed_crystal": {"Mg–N": 2.059}, "gas": {"Mg–N": 2.049}}, "crystal": {"density_g_per_cm3": 1.186, "short_contacts_between_molecules_Å": {"C···H": 2.66, "H···H": 2.15, "C···C": 3.48}, "space_group": "P2_1/c", "hall_symbol": "-P 2ybc", "cell_Å_and_degrees": [9.464, 18.117, 16.486, 90.0, 121.404, 90.0], "fractional_sites": "Mg 0.3576 0.8045 0.8660; N 0.5596 0.7844 0.8531; N 0.4155 0.6982 0.9165; N 0.1310 0.8373 0.7534; N 0.3052 0.8909 0.9270; C 0.7788 0.5530 0.8832; C 0.8447 0.0381 0.7642; C 0.7773 0.6169 0.8357; C 0.6951 0.5444 0.9315; C 0.8170 0.9867 0.6947; C 0.9842 0.0395 0.8556; C 0.7062 0.6855 0.8293; C 0.5887 0.5925 0.9400; C 0.9131 0.9277 0.6972; C 0.1195 0.9921 0.8993; C 0.6045 0.7134 0.8626; C 0.5323 0.6656 0.9066; C 0.0663 0.8971 0.7697; C 0.1661 0.9280 0.8686; C 0.8150 0.8543 0.8976; C 0.5336 0.9112 0.7967; C 0.1677 0.6951 0.9268; C 0.4433 0.6606 0.0684; C 0.1637 0.7509 0.6506; C 0.8950 0.7556 0.6451; C 0.5829 0.8771 0.0648; C 0.3443 0.8929 0.0886; C 0.6336 0.8396 0.8211; C 0.3353 0.6592 0.9596; C 0.0437 0.8012 0.6601; C 0.4145 0.9139 0.0262; H 0.8517 0.5062 0.8827; H 0.7496 0.0802 0.7456; H 0.8473 0.6135 0.7997; H 0.7135 0.4913 0.9676; H 0.7002 0.9932 0.6266; H 0.9879 0.0844 0.9013; H 0.7331 0.7260 0.7899; H 0.5383 0.5692 0.9808; H 0.8573 0.8986 0.6295; H 0.2075 0.0071 0.9730; H 0.8913 0.8041 0.9150; H 0.8218 0.8735 0.9631; H 0.8681 0.8973 0.8742; H 0.4018 0.9023 0.7426; H 0.5828 0.9530 0.7693; H 0.5397 0.9343 0.8605; H 0.0869 0.6925 0.8489; H 0.1828 0.7537 0.9483; H 0.1044 0.6668 0.9582; H 0.5672 0.6372 0.0950; H 0.3841 0.6290 0.0998; H 0.4592 0.7180 0.0942; H 0.2703 0.7818 0.6585; H 0.1003 0.7240 0.5805; H 0.2111 0.7071 0.7053; H 0.8145 0.7871 0.6624; H 0.9388 0.7060 0.6907; H 0.8196 0.7371 0.5706; H 0.6347 0.8892 0.0199; H 0.5721 0.8166 0.0676; H 0.6722 0.8966 0.1371; H 0.2197 0.9157 0.0611; H 0.4261 0.9129 0.1619; H 0.3365 0.8324 0.0912; H 0.6288 0.8207 0.7557; H 0.3111 0.6011 0.9354; H 0.9988 0.8433 0.6028; H 0.4338 0.9744 0.0302"}, "gas": {"Mg(C13H19N2)2": {"search": "The learned potential OrbMol-v2 relaxed 32 shaken starts, with any groups turned, and no other isomer tried. DFT relaxed the shape that it has in the crystal's start, and the potential's lowest. They ended within 0.3 kJ/mol.", "ligand_atoms_at_bonding_distance": "Mg has 4 N", "dipole_D": 0.31, "structure_Å": "Mg -0.073 0.062 -0.007; N 0.323 -0.857 1.784; N -1.925 -0.697 0.422; N 1.079 -0.336 -1.656; N 0.431 1.968 -0.558; C -2.680 -3.631 3.868; C 3.560 2.883 -3.788; C -1.314 -3.402 4.011; C -3.497 -3.023 2.920; C 3.560 1.491 -3.806; C 2.736 3.671 -2.989; C -0.474 -2.534 3.322; C -3.183 -2.113 1.915; C 2.765 0.585 -3.113; C 1.785 3.302 -2.042; C -0.671 -1.627 2.242; C -1.973 -1.487 1.503; C 1.730 0.726 -2.146; C 1.313 2.048 -1.563; C 1.570 -0.058 3.771; C 2.669 -0.210 1.516; C -2.689 -0.041 -1.802; C -4.018 0.614 0.235; C 0.778 -2.723 -1.202; C 0.695 -1.870 -3.565; C -0.564 2.810 1.506; C -1.200 3.825 -0.710; C 1.630 -0.836 2.448; C -3.119 -0.461 -0.395; C 1.331 -1.683 -2.179; C -0.071 3.175 0.104; H -3.147 -4.342 4.554; H 4.258 3.397 -4.453; H -0.817 -3.979 4.799; H -4.555 -3.306 2.954; H 4.286 1.027 -4.483; H 2.854 4.753 -3.109; H 0.552 -2.563 3.688; H -4.051 -1.829 1.321; H 2.991 -0.451 -3.366; H 1.310 4.162 -1.571; H 0.793 -0.449 4.443; H 1.342 1.001 3.570; H 2.539 -0.105 4.293; H 2.763 -0.776 0.576; H 3.656 -0.188 2.002; H 2.395 0.828 1.261; H -2.082 0.880 -1.775; H -3.569 0.155 -2.434; H -2.090 -0.829 -2.284; H -3.488 1.580 0.259; H -4.296 0.360 1.268; H -4.940 0.745 -0.353; H 1.250 -2.639 -0.211; H 0.960 -3.740 -1.582; H -0.311 -2.602 -1.071; H 1.030 -1.103 -4.277; H -0.401 -1.802 -3.485; H 0.947 -2.861 -3.976; H 0.251 2.394 2.116; H -1.373 2.060 1.461; H -0.960 3.698 2.021; H -0.884 4.048 -1.739; H -1.532 4.762 -0.236; H -2.064 3.144 -0.764; H 1.969 -1.872 2.661; H -3.703 -1.397 -0.499; H 2.423 -1.865 -2.262; H 0.748 3.911 0.230"}}}, "run_times": ["r²SCAN single point on a molecule, to choose its spin, in VASP (69 atoms): 71 s on 32 vCPUs (AMD EPYC).", "rev-vdW-DF2 relaxation of a crystal and its cell in VASP (276 atoms): 2,015 s on 32 vCPUs (Intel Xeon).", "single points on a crystal, up to r²SCAN+rVV10, in VASP (276 atoms): 1,597 s on 32 vCPUs (AMD EPYC).", "single points on a crystal, up to PBE0, in VASP (276 atoms): 9,800 s on 32 vCPUs (AMD EPYC).", "rev-vdW-DF2 single point on a molecule in its crystal's shape, in VASP (69 atoms): 164 s on 32 vCPUs (Intel Xeon).", "a search of a molecule's shapes, with the learned potential OrbMol-v2 (69 atoms): 155 s on 8 vCPUs (Intel Xeon).", "rev-vdW-DF2 relaxation of a molecule in VASP, 2 runs (69 atoms): 547 to 748 s each on 32 vCPUs (AMD EPYC, Intel Xeon).", "single points on a molecule, up to r²SCAN+rVV10, in VASP (69 atoms): 412 s on 32 vCPUs (AMD EPYC).", "single points on a molecule, up to PBE0, in VASP (69 atoms): 287 s on 32 vCPUs (AMD EPYC)."]}